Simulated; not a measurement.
{"formula": "NaAg(NO2)2", "space_group": "Fdd2", "property": "infrared spectrum", "method": {"name": "r²SCAN, from the harmonic vibrations at Γ and the Born charges", "program": "dft", "known_error": "In our tests of r²SCAN on 200 measured infrared and Raman lines of 41 crystals, half of the frequencies were within 1.6% and nine in ten within 7%, soft ones worst, but no intensity was compared with a measurement."}, "notes": ["By symmetry, the optical modes are 10A2, seen in Raman spectra alone; and 9A1 + 13B1 + 13B2, seen in both Raman and infrared spectra.", "Only a few kinds of bond are examined in naming a mode's motion, so it may also stretch others.", "The lines are at their harmonic, transverse frequencies. Stability away from Γ wasn't calculated. Intensities are areas, averaged over directions and for a mole of the formula as it's written. A relative one has the largest as 100, and is null where symmetry forbids the line. Brackets give the direction of the field that is absorbed. Only the main shares of the kinetic energy are given.", "The remaining notes are on the crystal's structure and ground state.", "r²SCAN puts Cu's and Ag's filled d levels too high, so such a compound's gap is typically 0.8 to 1.5 eV too narrow, and can close."], "values": {"infrared_active_lines": 35, "strongest_line_cm-1": 1248, "its_intensity_km_per_mol": 1290, "total_intensity_km_per_mol": 2704, "highest_polar_longitudinal_frequency_cm-1": 1380, "lines": [{"frequency_cm-1": 37, "symmetry": "B2 (∥ b)", "relative_intensity": 0, "raman_active": true, "kinetic_energy": "Ag 96%"}, {"frequency_cm-1": 45, "symmetry": "B1 (∥ a)", "relative_intensity": 0, "raman_active": true, "kinetic_energy": "Ag 93%"}, {"frequency_cm-1": 49, "symmetry": "B1 (∥ a)", "relative_intensity": 1, "raman_active": true, "kinetic_energy": "Ag 49%, O 25%, N 16%"}, {"frequency_cm-1": 60, "symmetry": "B2 (∥ b)", "relative_intensity": 0, "raman_active": true, "kinetic_energy": "Ag 49%, O 29%"}, {"frequency_cm-1": 81, "symmetry": "A2", "relative_intensity": null, "raman_active": true, "kinetic_energy": "Ag 67%, O 21%"}, {"frequency_cm-1": 82, "symmetry": "A1 (∥ c)", "relative_intensity": 0, "raman_active": true, "kinetic_energy": "O 99%", "motion": "turns NO₂ groups"}, {"frequency_cm-1": 84, "symmetry": "B1 (∥ a)", "relative_intensity": 1, "raman_active": true, "kinetic_energy": "O 65%, Na 17%", "motion": "shifts NO₂ groups"}, {"frequency_cm-1": 88, "symmetry": "B2 (∥ b)", "relative_intensity": 0, "raman_active": true, "kinetic_energy": "O 53%, Na 26%, N 20%", "motion": "shifts NO₂ groups"}, {"frequency_cm-1": 97, "symmetry": "B1 (∥ a)", "relative_intensity": 1, "raman_active": true, "kinetic_energy": "O 64%, N 18%, Na 16%", "motion": "shifts NO₂ groups"}, {"frequency_cm-1": 102, "symmetry": "B1 (∥ a)", "relative_intensity": 0, "raman_active": true, "kinetic_energy": "O 59%, N 30%", "motion": "shifts NO₂ groups"}, {"frequency_cm-1": 111, "symmetry": "A2", "relative_intensity": null, "raman_active": true, "kinetic_energy": "O 100%", "motion": "turns NO₂ groups"}, {"frequency_cm-1": 113, "symmetry": "B2 (∥ b)", "relative_intensity": 3, "raman_active": true, "kinetic_energy": "O 61%, N 31%", "motion": "shifts NO₂ groups"}, {"frequency_cm-1": 117, "symmetry": "A1 (∥ c)", "relative_intensity": 0, "raman_active": true, "kinetic_energy": "O 92%", "motion": "turns NO₂ groups"}, {"frequency_cm-1": 129, "symmetry": "B2 (∥ b)", "relative_intensity": 0, "raman_active": true, "kinetic_energy": "O 63%, N 24%", "motion": "shifts NO₂ groups"}, {"frequency_cm-1": 131, "symmetry": "A2", "relative_intensity": null, "raman_active": true, "kinetic_energy": "O 91%", "motion": "turns NO₂ groups"}, {"frequency_cm-1": 151, "symmetry": "B2 (∥ b)", "relative_intensity": 0, "raman_active": true, "kinetic_energy": "O 78%", "motion": "turns NO₂ groups"}, {"frequency_cm-1": 168, "symmetry": "B1 (∥ a)", "relative_intensity": 0, "raman_active": true, "kinetic_energy": "O 63%, N 19%, Na 17%"}, {"frequency_cm-1": 176, "symmetry": "A1 (∥ c)", "relative_intensity": 2, "raman_active": true, "kinetic_energy": "Na 71%, Ag 21%"}, {"frequency_cm-1": 182, "symmetry": "A2", "relative_intensity": null, "raman_active": true, "kinetic_energy": "Na 88%"}, {"frequency_cm-1": 182, "symmetry": "B2 (∥ b)", "relative_intensity": 2, "raman_active": true, "kinetic_energy": "Na 56%, O 35%"}, {"frequency_cm-1": 189, "symmetry": "B1 (∥ a)", "relative_intensity": 3, "raman_active": true, "kinetic_energy": "O 47%, Na 41%"}, {"frequency_cm-1": 193, "symmetry": "B1 (∥ a)", "relative_intensity": 1, "raman_active": true, "kinetic_energy": "O 69%, Na 21%", "motion": "turns NO₂ groups"}, {"frequency_cm-1": 199, "symmetry": "B2 (∥ b)", "relative_intensity": 4, "raman_active": true, "kinetic_energy": "O 47%, Na 33%, N 20%"}, {"frequency_cm-1": 205, "symmetry": "B1 (∥ a)", "relative_intensity": 0, "raman_active": true, "kinetic_energy": "Na 55%, O 28%, N 16%"}, {"frequency_cm-1": 213, "symmetry": "A1 (∥ c)", "relative_intensity": 0, "raman_active": true, "kinetic_energy": "O 74%, N 23%", "motion": "shifts NO₂ groups"}, {"frequency_cm-1": 215, "symmetry": "A2", "relative_intensity": null, "raman_active": true, "kinetic_energy": "O 73%, N 23%", "motion": "shifts NO₂ groups"}, {"frequency_cm-1": 218, "symmetry": "B2 (∥ b)", "relative_intensity": 2, "raman_active": true, "kinetic_energy": "O 61%, Na 34%"}, {"frequency_cm-1": 244, "symmetry": "A1 (∥ c)", "relative_intensity": 8, "raman_active": true, "kinetic_energy": "O 43%, Ag 29%, N 15%", "motion": "shifts NO₂ groups"}, {"frequency_cm-1": 261, "symmetry": "A2", "relative_intensity": null, "raman_active": true, "kinetic_energy": "O 52%, Ag 26%, N 19%", "motion": "shifts NO₂ groups"}, {"frequency_cm-1": 298, "symmetry": "B1 (∥ a)", "relative_intensity": 0, "raman_active": true, "kinetic_energy": "N 67%, O 31%", "motion": "turns NO₂ groups"}, {"frequency_cm-1": 305, "symmetry": "B2 (∥ b)", "relative_intensity": 0, "raman_active": true, "kinetic_energy": "N 73%, O 27%", "motion": "turns NO₂ groups"}, {"frequency_cm-1": 351, "symmetry": "B1 (∥ a)", "relative_intensity": 0, "raman_active": true, "kinetic_energy": "N 61%, O 38%", "motion": "turns NO₂ groups"}, {"frequency_cm-1": 351, "symmetry": "B2 (∥ b)", "relative_intensity": 0, "raman_active": true, "kinetic_energy": "N 57%, O 42%", "motion": "turns NO₂ groups"}, {"frequency_cm-1": 838, "symmetry": "A1 (∥ c)", "relative_intensity": 2, "raman_active": true, "kinetic_energy": "O 80%, N 20%", "motion": "bends NO₂ groups"}, {"frequency_cm-1": 841, "symmetry": "A2", "relative_intensity": null, "raman_active": true, "kinetic_energy": "O 80%, N 19%", "motion": "bends NO₂ groups"}, {"frequency_cm-1": 874, "symmetry": "A2", "relative_intensity": null, "raman_active": true, "kinetic_energy": "O 81%, N 19%", "motion": "bends NO₂ groups"}, {"frequency_cm-1": 874, "symmetry": "A1 (∥ c)", "relative_intensity": 0, "raman_active": true, "kinetic_energy": "O 81%, N 19%", "motion": "bends NO₂ groups"}, {"frequency_cm-1": 1248, "symmetry": "B2 (∥ b)", "relative_intensity": 100, "raman_active": true, "kinetic_energy": "N 63%, O 37%", "motion": "stretches N–O antisymmetrically"}, {"frequency_cm-1": 1272, "symmetry": "B1 (∥ a)", "relative_intensity": 0, "raman_active": true, "kinetic_energy": "N 62%, O 38%", "motion": "stretches N–O antisymmetrically"}, {"frequency_cm-1": 1290, "symmetry": "B2 (∥ b)", "relative_intensity": 64, "raman_active": true, "kinetic_energy": "N 63%, O 37%", "motion": "stretches N–O antisymmetrically"}, {"frequency_cm-1": 1324, "symmetry": "B1 (∥ a)", "relative_intensity": 0, "raman_active": true, "kinetic_energy": "N 62%, O 38%", "motion": "stretches N–O antisymmetrically"}, {"frequency_cm-1": 1335, "symmetry": "A1 (∥ c)", "relative_intensity": 0, "raman_active": true, "kinetic_energy": "N 52%, O 48%", "motion": "stretches N–O symmetrically"}, {"frequency_cm-1": 1338, "symmetry": "A2", "relative_intensity": null, "raman_active": true, "kinetic_energy": "N 52%, O 48%", "motion": "stretches N–O symmetrically"}, {"frequency_cm-1": 1341, "symmetry": "A2", "relative_intensity": null, "raman_active": true, "kinetic_energy": "N 53%, O 47%", "motion": "stretches N–O symmetrically"}, {"frequency_cm-1": 1346, "symmetry": "A1 (∥ c)", "relative_intensity": 11, "raman_active": true, "kinetic_energy": "N 53%, O 47%", "motion": "stretches N–O symmetrically"}]}, "structure": {"cell": {"a": 7.506, "b": 11.03, "c": 10.603}, "sites": [["Na", "8a", 0, 0, 0], ["Ag", "8a", 0, 0, 0.4864], ["N", "8a", 0, 0, 0.2782], ["N", "8a", 0, 0, 0.7559], ["O", "16b", 0.0383, 0.4084, 0.1913], ["O", "16b", 0.0303, 0.0939, 0.2156]], "relaxed_in": "r²SCAN", "starting_structure": "a measured one from the Crystallography Open Database"}, "ground_state": {"method": "r²SCAN", "program": "dft", "energy_above_hull_meV_per_atom": 143, "magnetic_order": "none"}, "notes_on_the_results": {"notes": ["The Born charges, as means over directions and each element's atoms, are 1.20 for Na, 0.96 for Ag, 0.95 for N and −1.01 for O. A line's dipole needn't follow from the mean Born charges, since their principal values run from −0.29 to 2.87 for N and from −2.27 to −0.38 for O."]}, "run_times": {"this_property": ["r²SCAN DFPT Γ-point phonons, permittivity and Born charges with their ground state (16 atoms, 72 k-points, further k-points of its own for the field's response): 53 s on 16 vCPUs (Intel Xeon)."]}}